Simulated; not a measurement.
{"formula": "C17H17BrO4", "space_group": "P-1", "property": "relaxed structure and formation energy", "method": {"name": "r²SCAN+rVV10", "program": "dft", "known_error": "On molecular and organic crystals with hydrogen in our tests, none with a Hubbard U, it put 14 formation energies 0.1 eV per atom below their measured enthalpies, and made volumes 5% too small, on average. Its competing phases and elements may have used any of our builds. Put on one zero, their energies agreed within 0.13 meV per atom in nine of ten, but about one magnetic run in fifty ended in another state."}, "notes": ["The hull is built from a list of measured and predicted phases of these elements, in the same method. Most of those were relaxed by a learned potential and then loosely by DFT, which in a few left the potential's cell as it was.", "The formation energy leaves out zero-point energy, which matters with so much hydrogen.", "The cohesive energy is relative to free atoms, and not to free molecules.", "An organic compound can lie far above the hull and still keep, since its bonds change only over high barriers.", "The groups are judged by their atoms' distances, and leave out bonds to metals.", "A label such as C1 counts that element's sites, in the structure's order.", "The formation energy is relative to graphite, H₂ molecules, O₂ molecules and solid Br₂.", "Our list of phases has no other structure of this formula, so none was compared.", "In a crystal of molecules, the gap in r²SCAN+rVV10 was typically 35 to 45% narrower than by G₀W₀ in our tests."], "values": {"formation_energy_eV_per_atom": -0.187, "energy_above_hull_meV_per_atom": 238, "cohesive_energy_eV_per_atom": 4.9, "band_gap_eV": 3.01, "gap_is_direct": true, "least_direct_gap_eV": 3.01, "density_g_per_cm3": 1.57, "volume_Å3_per_atom": 9.91, "magnetic_order": "none", "covalent_groups_of_non_metals_per_formula_unit": {"C17H17BrO4": 1}, "dimensions_of_bonding": 0, "is_polar": false, "nearest_neighbours_Å": {"C–H": 1.08, "C–O": 1.21, "C–C": 1.33, "C–Br": 1.9}, "neighbours": {"C1": "1 H at 1.09 Å, 1 O at 1.44 Å and 2 C at 1.51 and 1.53 Å", "C2, C5, C12, C13, C14 and C16": "1 H at 1.08 Å and 2 C at 1.34 to 1.48 Å (C–C–C 118 to 122°)", "C3": "1 H at 1.09 Å, 2 O at 1.39 and 1.46 Å and 1 C at 1.48 Å", "C4, C8 and C10": "2 H at 1.09 to 1.10 Å (106 to 107° apart) and 2 C at 1.49 to 1.53 Å (C–C–C 111 to 113°)", "C6": "2 O at 1.21 and 1.35 Å and 1 C at 1.48 Å", "C7": "3 C (2 at 1.40 and 1 at 1.48 Å)", "C9": "2 C at 1.39 Å (122° apart) and 1 Br at 1.90 Å", "C11": "1 O at 1.22 Å and 2 C at 1.46 and 1.51 Å", "C15": "1 H at 1.09 Å and 2 C at 1.33 and 1.49 Å (C–C–C 125°)", "C17": "2 H at 1.08 and 1.09 Å (117° apart) and 1 C at 1.33 Å", "H1, H2, H3, H4, H5, H6, H7, H8, H9, H10, H11, H12, H13, H14, H15, H16 and H17": "1 C at 1.08 to 1.10 Å", "O1 and O2": "2 C at 1.35 to 1.46 Å (116 to 117° apart)", "O3 and O4": "1 C at 1.21 to 1.22 Å", "Br": "1 C at 1.90 Å"}, "lowest_mixture_of_other_formulas": [{"formula": "C", "share_of_atoms": 0.385}, {"formula": "(H3O)Br·3H2O", "space_group": "P2_1", "share_of_atoms": 0.359, "formation_energy_eV_per_atom": -0.999, "structure_is_from": "the Materials Project"}, {"formula": "CH4", "space_group": "I-43m", "share_of_atoms": 0.256, "formation_energy_eV_per_atom": -0.258, "structure_is_from": "the Materials Project"}], "energy_above_that_mixture_meV_per_atom": 238}, "structure": {"cell": {"a": 6.042, "b": 9.209, "c": 14.539, "alpha": 78.69, "beta": 78.49, "gamma": 82.18}, "sites": [["C", "2i", 0.0358, 0.017, 0.3599], ["C", "2i", 0.0725, 0.4414, 0.1685], ["C", "2i", 0.0647, 0.769, 0.4523], ["C", "2i", 0.0685, 0.9834, 0.2586], ["C", "2i", 0.0814, 0.5082, 0.2451], ["C", "2i", 0.1036, 0.4118, 0.6], ["C", "2i", 0.105, 0.4865, 0.6809], ["C", "2i", 0.116, 0.0968, 0.8636], ["C", "2i", 0.1268, 0.6168, 0.8334], ["C", "2i", 0.1521, 0.0451, 0.7672], ["C", "2i", 0.2609, 0.0447, 0.3807], ["C", "2i", 0.3052, 0.784, 0.454], ["C", "2i", 0.3002, 0.5509, 0.6827], ["C", "2i", 0.3123, 0.6162, 0.7596], ["C", "2i", 0.3371, 0.0965, 0.8949], ["C", "2i", 0.3923, 0.9147, 0.4259], ["C", "2i", 0.4253, 0.2167, 0.9035], ["H", "2i", 0.0213, 0.2869, 0.4791], ["H", "2i", 0.008, 0.0222, 0.9166], ["H", "2i", 0.0256, 0.2087, 0.8581], ["H", "2i", 0.0843, 0.8837, 0.6337], ["H", "2i", 0.1381, 0.0796, 0.2097], ["H", "2i", 0.1962, 0.8882, 0.2509], ["H", "2i", 0.2157, 0.4365, 0.1107], ["H", "2i", 0.2332, 0.5567, 0.2475], ["H", "2i", 0.2342, 0.1302, 0.7127], ["H", "2i", 0.2707, 0.9438, 0.7677], ["H", "2i", 0.3355, 0.3271, 0.8904], ["H", "2i", 0.405, 0.6836, 0.481], ["H", "2i", 0.4444, 0.5472, 0.625], ["H", "2i", 0.4333, -0.0121, 0.9087], ["H", "2i", 0.4102, 0.7918, 0.0756], ["H", "2i", 0.4633, 0.6659, 0.7612], ["H", "2i", 0.4357, 0.0736, 0.5677], ["O", "2i", 0.0675, 0.6755, 0.3821], ["O", "2i", 0.0677, 0.0976, 0.5687], ["O", "2i", 0.2413, 0.4252, 0.5264], ["O", "2i", 0.3331, 0.1663, 0.3534], ["Br", "2i", 0.1499, 0.6947, 0.9421]], "relaxed_in": "r²SCAN+rVV10", "before_relaxation": {"source": "a measured one from the Crystallography Open Database", "space_group": "P-1", "cell": {"a": 6.104, "b": 9.386, "c": 14.72, "alpha": 78.93, "beta": 79.03, "gamma": 82.91}, "sites": [["C", "2i", 0.0315, 0.0124, 0.358], ["C", "2i", 0.0602, 0.4473, 0.1706], ["C", "2i", 0.0606, 0.7699, 0.451], ["C", "2i", 0.0626, 0.9784, 0.2581], ["C", "2i", 0.0714, 0.5135, 0.2461], ["C", "2i", 0.1077, 0.41, 0.5999], ["C", "2i", 0.11, 0.484, 0.6803], ["C", "2i", 0.1218, 0.0959, 0.8648], ["C", "2i", 0.1356, 0.6135, 0.8302], ["C", "2i", 0.1566, 0.049, 0.7685], ["C", "2i", 0.2549, 0.0414, 0.3786], ["C", "2i", 0.2997, 0.7876, 0.4523], ["C", "2i", 0.3017, 0.5504, 0.6814], ["C", "2i", 0.3145, 0.6154, 0.7573], ["C", "2i", 0.3403, 0.1011, 0.8956], ["C", "2i", 0.385, 0.9151, 0.4238], ["C", "2i", 0.4211, 0.2196, 0.9057], ["H", "2i", 0.0069, 0.2815, 0.4858], ["H", "2i", 0.0312, 0.0264, 0.9118], ["H", "2i", 0.0378, 0.1935, 0.8616], ["H", "2i", 0.0703, 0.8958, 0.64], ["H", "2i", 0.1273, 0.0612, 0.2129], ["H", "2i", 0.1705, 0.8912, 0.2532], ["H", "2i", 0.1837, 0.4436, 0.1207], ["H", "2i", 0.2028, 0.5571, 0.2476], ["H", "2i", 0.228, 0.1259, 0.7201], ["H", "2i", 0.2597, 0.9588, 0.7691], ["H", "2i", 0.3388, 0.3119, 0.8931], ["H", "2i", 0.3937, 0.7047, 0.4743], ["H", "2i", 0.4234, 0.551, 0.6304], ["H", "2i", 0.4281, 0.0112, 0.9089], ["H", "2i", 0.4382, 0.787, 0.0744], ["H", "2i", 0.4446, 0.6604, 0.7588], ["H", "2i", 0.4679, 0.0754, 0.5671], ["O", "2i", 0.0624, 0.6768, 0.3823], ["O", "2i", 0.0707, 0.0998, 0.5708], ["O", "2i", 0.243, 0.4231, 0.5282], ["O", "2i", 0.3249, 0.1612, 0.3518], ["Br", "2i", 0.1584, 0.6928, 0.9367]]}}, "measured": ["Measured at 100 K: a = 6.104 Å, b = 9.386 Å, c = 14.720 Å, α = 78.93°, β = 79.03° and γ = 82.91° (Woodall et al., Organic letters, 2013; COD 1556185). The relaxed volume is 4.4% smaller. In the measured cell, the relaxed fractional coordinates put every atom but H within 0.10 Å of its measured place, and every H within 0.24 Å. A measured place of H is often rough, above all where it was found with X-rays, which hardly see H and put it too near the atom that it is bonded to."], "notes_on_the_results": {"notes": ["DFT reaches this structure both by itself and after a learned potential has taken the relaxation's first steps. No distortion of lower symmetry was looked for, except any that an order of spins or orbitals brings, so the crystal may be unstable against one.", "The strongest bonds, judged by their lengths, form separate C₁₇H₁₇O₄Br groups, and the shortest contact between those is H–O at 2.20 Å. Between atoms other than H it is C–O at 2.86 Å.", "No moments survive from a start with parallel spins.", "The band gap is direct, at the zone-boundary point k = (0.5, 0, 0.5). The valence bands are as high at the zone-boundary point k = (0.5, 0.5, 0), to within 0.01 eV. Here k is in the reciprocal axes of the conventional cell."]}, "run_times": {"relaxation_and_ground_state": ["The learned potential PET-MAD, first guess at the structure, which DFT may not use (78 atoms): 44 s on 4 vCPUs (Intel Xeon).", "r²SCAN+rVV10 single point, 2 runs (78 atoms, 16 k-points, spin-polarised): 24 to 27 s each on 16 vCPUs (Intel Xeon).", "r²SCAN+rVV10 relaxation, 3 runs (78 atoms): from 46 s (60 k-points, 2 steps) to 84 s (16 k-points, 14 steps) on 16 vCPUs (Intel Xeon), summing to 3.5 min.", "r²SCAN+rVV10 single point with band energies, 3 runs (78 atoms, 16 k-points): from 19 s (bands at 15 k-points) to 83 s (bands at 60 k-points) on 16 vCPUs (Intel Xeon), summing to 2.6 min.", "Together these used 1.9 vCPU-hours."]}}